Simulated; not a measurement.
{"formula": "La4Rh2Ir", "space_group": "Fdd2", "property": "plasma frequency and Fermi velocity", "method": {"name": "r²SCAN", "program": "The DFT code and BoltzTraP2 26.3.1", "known_error": "In our tests on 28 metals, its plasma frequencies missed the measured ones by 13% in the median and were mostly too high, most of all in the magnets Fe and FeSn, at 1.7 and 2.6 times the measured."}, "notes": ["BoltzTraP2 interpolated the bands from 729 irreducible k-points. The sums over the Fermi surface are at 300 K, without spin–orbit coupling. The plasma frequency is Drude's, unscreened. All electrons are taken to have one mean free path λ, which isn't calculated. Correlations that make electrons heavier are left out."], "values": {"plasma_frequency_eV": 1.95, "rms_fermi_velocity_1e5_m_per_s": 2.58, "resistivity_times_mean_free_path_1e-16_ohm_m2": 37.1, "lowest_plasma_frequency_eV": 1.79, "highest_plasma_frequency_eV": 2.19, "resistivity_times_mean_free_path_along_best_axis_1e-16_ohm_m2": 30.5, "resistivity_times_mean_free_path_along_worst_axis_1e-16_ohm_m2": 47.1}, "structure": {"cell": {"a": 12.69, "b": 14.844, "c": 8.499}, "sites": [["La", "16b", 0.1187, 0.1668, 0], ["La", "16b", 0.1225, 0.1666, 0.4914], ["Rh", "16b", 0.0044, 0.25, 0.2476], ["Ir", "8a", 0, 0, 0.0031]], "relaxed_in": "r²SCAN", "starting_structure": "a calculated one from the Alexandria database"}, "ground_state": {"method": "r²SCAN", "program": "dft", "energy_above_hull_meV_per_atom": 46, "magnetic_order": "none"}, "notes_on_the_results": {"notes": ["The plasma frequency is 2.19 eV along b, 1.86 along c and 1.79 along a, with a root mean square of 1.95. On their own k-mesh, these sums have 0.63 states per eV and atom at the Fermi level.", "The resistivity times λ is 30.5 × 10⁻¹⁶ Ω m² along b, 37.2 along c and 47.1 along a, with a harmonic mean of 37.1."]}, "run_times": {"this_property": ["r²SCAN single point with band energies, 7 runs (14 atoms, 5×5×5 k-mesh): from 22 s (bands at 42 k-points) to 2.1 min (bands at 729 k-points) on 16 vCPUs, summing to 7.1 min.", "BoltzTraP2, band interpolation and Boltzmann transport, 4 runs (14 atoms, 8 bands): from 4 s (42 irreducible k-points) to 7 s (729 irreducible k-points) on 4 vCPUs (AMD EPYC), summing to 19 s.", "Together these used 1.9 vCPU-hours."]}}